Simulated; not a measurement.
{"formula": "AgPdSbS3", "space_group": "P2_12_12_1", "property": "Bader charges", "method": {"name": "r²SCAN, with Bader's analysis of the density", "program": "our DFT code", "known_error": "In our tests on over 100 crystals, our DFT code's and VASP's mean charges of an element differed by 0.01 e in the median, and by about 0.3 e at most, in perchlorates, where our DFT code's match a calculation with all the electrons."}, "notes": ["Sites are numbered by element in the order of the structure's list, and are given only where an element's atoms differ by 0.05 e or more.", "A Bader charge is not an oxidation state: in a salt it's usually smaller, and in an alloy it also counts how the atoms share the space.", "Our own script averages the atoms' charges, and gives any maximum of the density on a bond between two like atoms of a non-metal or metalloid to those atoms.", "The values leave out spin–orbit coupling.", "The remaining notes are on the crystal's structure and ground state.", "r²SCAN puts Cu's and Ag's filled d levels too high, so such a compound's gap is typically 0.6 to 1.1 eV too narrow, and can close."], "values": {"mean_charges_e": {"Ag": 0.45, "Pd": 0.35, "Sb": 1.21, "S": -0.67}, "charges_of_unlike_sites_e": {"S1": -0.72, "S2": -0.6, "S3": -0.69}, "mean_basin_volumes_Å3": {"Ag": 21.1, "Pd": 19.5, "Sb": 24.7, "S": 23.5}}, "structure": {"cell": {"a": 5.097, "b": 7.929, "c": 13.445}, "sites": [["Ag", "4a", 0.047, 0.1268, 0.4349], ["Pd", "4a", 0.014, 0.6169, 0.7475], ["Sb", "4a", -0.0059, 0.1443, 0.127], ["S", "4a", 0.17, 0.1322, 0.9136], ["S", "4a", 0.2252, 0.3624, 0.7121], ["S", "4a", 0.2077, 0.6024, 0.9054]], "relaxed_in": "r²SCAN", "starting_structure": "a calculated one from the Open Quantum Materials Database"}, "ground_state": {"method": "r²SCAN", "program": "our DFT code", "energy_above_hull_meV_per_atom": 1, "magnetic_order": "none"}, "run_times": {"this_property": ["Our DFT code, r²SCAN single point with Bader charges (24 atoms, 80 k-points): 30 s on 16 vCPUs (AMD EPYC)."]}}